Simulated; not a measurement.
{"material": "amorphous Sc₀.₉Hf₀.₁O₁.₅₅ on Si", "family": "amorphous insulators on silicon, germanium and other cubic channels", "design": {"channel": "Si", "host": "Sc", "guest": "Hf", "share": 0.1, "nitrogen": 0}, "what": "one cell of amorphous Sc₀.₉Hf₀.₁O₁.₅₅", "formula": "Hf4Sc36O62", "method": "Quenched from the melt with the learned potential PET-MAD, which also gave the vibrations, and relaxed with its cell in r²SCAN (our DFT code). The gap with vibrations is from one snapshot, so its difference from the gap at rest is noisy. A gap is at Γ. It passes over one filled level for every 20 anions, and up to as many empty ones that are spread over fewer than ten atoms. Our DFT code is version 0.2.0, and VASP is version 6.6.1, in our patched build r10. PET-MAD gives forces in two ways, as the gradient of its energy and by a quicker direct prediction, which needn't agree with it. This cell was quenched with the gradient, and the glasses in the method's own check against measurements with the direct forces. The optical permittivity is from r²SCAN in VASP.", "check_against_measurements": {"summary": "This method failed its check, against internal photoemission from one group on 12 channels and photoemission from seven groups on silicon. Between channels, a change in the insulator's conduction edge over the channel's valence edge was 0.68 eV off (root mean square), where 0.5 was allowed and predicting no change gives 0.70. A change of insulator was 0.69 eV off for electrons, against 0.64, and 0.87 for holes, against 0.92. Without silica, both were about twice as far off as predicting no change. Against internal photoemission, the conduction edges of insulators other than silica lay 0.5 eV too low on silicon, on average, and 0.5 eV too high on germanium. Barriers for holes were 0.7 eV too high on average, and Al₂O₃'s and HfO₂'s on silicon 0.9 to 2.3 eV too high. Nine of the alloy channels weren't compared, SiGe among them. The channel's gap, which the barrier for electrons subtracts, is unchecked, as are the density, the permittivity and the bonds.", "properties": {}}, "caveats": ["By our own rule, a cell is partly crystallised if its cations' strongest Bragg peak is over half a perfect crystal's. Glassy ones have 0.15 to 0.4 of it, and some lie between.", "The hybrid's gaps of these glasses can miss those of real films by about 2 eV either way. Silica's is 9.9 eV against a measured 8.9 (Afanas'ev and Stesmans, 2000)."], "quench_ps": 14.4, "partly_crystallised": false, "density_g_cm3": 4.424, "optical_permittivity_zz": 4.265, "gap_ev": {"r2scan": 4.36, "hse06": 5.614, "dielectric_dependent_pbe0": 6.22, "dielectric_dependent_pbe0_with_vibrations": 5.913}, "cations": {"Hf": {"anions_around": 6.5, "median_bond_angstrom": 2.105}, "Sc": {"anions_around": 6.0, "median_bond_angstrom": 2.114}}, "largest_force_left_ev_angstrom": 0.03, "structure_from_learned_potential": {"lattice_angstrom": [[10.794, 0.0, 0.0], [0.0, 10.794, 0.0], [0.0, 0.0, 10.794]], "sites_fractional": [["Hf", 0.6085, 0.3929, 0.6669], ["O", 0.9652, 0.4144, 0.6755], ["Sc", 0.8952, 0.0267, 0.161], ["Sc", 0.9925, 0.3537, 0.082], ["Sc", 0.4049, 0.251, 0.178], ["O", 0.0184, 0.3569, 0.9039], ["O", 0.4352, 0.1606, 0.5176], ["Sc", 0.2506, 0.4986, 0.1829], ["O", 0.8689, 0.7829, 0.3563], ["O", 0.2613, 0.6125, 0.0303], ["O", 0.7234, 0.0564, 0.8128], ["Sc", 0.4189, 0.4166, 0.9266], ["O", 0.8663, 0.5599, 0.4418], ["O", 0.2762, 0.9526, 0.5838], ["O", 0.6523, 0.4218, 0.2697], ["Sc", 0.7899, 0.3822, 0.4228], ["Sc", 0.4266, 0.7061, 0.0722], ["Sc", 0.7195, 0.6494, 0.5373], ["Hf", 0.1788, 0.6616, 0.8711], ["Sc", 0.9674, 0.7762, 0.7222], ["O", 0.7338, 0.0174, 0.5673], ["Sc", 0.1235, 0.351, 0.7501], ["O", 0.9465, 0.1222, 0.5323], ["O", 0.3465, 0.0788, 0.2205], ["Sc", 0.3346, 0.5492, 0.6525], ["O", 0.7101, 0.9782, 0.3045], ["O", 0.247, 0.4838, 0.8141], ["O", 0.3529, 0.6986, 0.5222], ["Sc", 0.8676, 0.4596, 0.8298], ["Sc", 0.1073, 0.0155, 0.8936], ["O", 0.4887, 0.9446, 0.4023], ["Sc", 0.6294, 0.1101, 0.4399], ["Sc", 0.6971, 0.9393, 0.9667], ["Sc", 0.0354, 0.5127, 0.5312], ["O", 0.7417, 0.3088, 0.7971], ["Sc", 0.7067, 0.2492, 0.1798], ["O", 0.5302, 0.8149, 0.1892], ["Sc", 0.881, 0.9334, 0.4652], ["Sc", 0.7127, 0.7932, 0.2593], ["O", 0.7564, 0.114, 0.0571], ["Sc", 0.5231, 0.0016, 0.2088], ["O", 0.0962, 0.838, 0.8481], ["O", 0.3036, 0.8556, 0.0498], ["Sc", 0.1594, 0.882, 0.1691], ["O", 0.9899, 0.9986, 0.3187], ["O", 0.2512, 0.8585, 0.3389], ["O", 0.7997, 0.6336, 0.1717], ["O", 0.0522, 0.9918, 0.0643], ["Sc", 0.4333, 0.7668, 0.3555], ["Sc", 0.4101, 0.939, 0.9207], ["O", 0.2291, 0.2167, 0.666], ["O", 0.1801, 0.1588, 0.432], ["O", 0.6477, 0.4779, 0.5018], ["O", 0.8037, 0.8201, 0.8488], ["O", 0.4921, 0.5106, 0.77], ["Sc", 0.4135, 0.8286, 0.6507], ["O", 0.3322, 0.7289, 0.7816], ["O", 0.9865, 0.3639, 0.4175], ["O", 0.9895, 0.6235, 0.8709], ["Sc", 0.323, 0.0296, 0.4074], ["Sc", 0.8819, 0.7176, 0.0038], ["O", 0.4951, 0.971, 0.7399], ["O", 0.8017, 0.8669, 0.0968], ["O", 0.0623, 0.4912, 0.1861], ["O", 0.8034, 0.2126, 0.3342], ["O", 0.5533, 0.3106, 0.0455], ["O", 0.1058, 0.6406, 0.399], ["O", 0.552, 0.8018, 0.9342], ["Sc", 0.5109, 0.493, 0.3727], ["O", 0.4384, 0.4243, 0.5509], ["Sc", 0.1719, 0.7797, 0.5042], ["Hf", 0.0057, 0.1903, 0.3627], ["O", 0.3954, 0.6112, 0.2479], ["Sc", 0.8256, 0.1593, 0.6817], ["O", 0.0343, 0.7453, 0.1418], ["Sc", 0.6909, 0.898, 0.701], ["O", 0.4926, 0.264, 0.7922], ["O", 0.0073, 0.1057, 0.7649], ["O", 0.5324, 0.0413, 0.0137], ["Sc", 0.3025, 0.3037, 0.4936], ["O", 0.7588, 0.5839, 0.9407], ["O", 0.2836, 0.0576, 0.8553], ["Sc", 0.6843, 0.5052, 0.0947], ["O", 0.2002, 0.438, 0.5747], ["O", 0.1075, 0.6632, 0.6536], ["O", 0.7287, 0.5399, 0.7082], ["O", 0.0362, 0.8928, 0.5746], ["Sc", 0.6351, 0.1995, 0.9113], ["O", 0.8214, 0.7942, 0.6034], ["O", 0.8104, 0.3735, 0.0726], ["Hf", 0.9637, 0.6369, 0.2799], ["O", 0.3538, 0.3724, 0.3138], ["O", 0.6021, 0.6842, 0.3888], ["Sc", 0.1107, 0.0695, 0.6087], ["O", 0.5855, 0.7456, 0.6632], ["O", 0.5587, 0.1785, 0.272], ["O", 0.7033, 0.2581, 0.5587], ["Sc", 0.6125, 0.6449, 0.836], ["O", 0.5215, 0.5586, 0.0048], ["O", 0.9993, 0.2018, 0.1772], ["Sc", 0.3898, 0.1261, 0.7046], ["O", 0.3009, 0.3608, 0.0659]]}, "structure_after_r2scan": {"lattice_angstrom": [[10.494, -0.049, 0.278], [-0.049, 10.95, 0.075], [0.278, 0.075, 10.868]], "sites_fractional": [["Hf", 0.6014, 0.3943, 0.6763], ["O", 0.9649, 0.4184, 0.6856], ["Sc", 0.8916, 0.0264, 0.1608], ["Sc", 0.015, 0.3577, 0.0627], ["Sc", 0.4081, 0.2595, 0.1856], ["O", 0.0159, 0.3028, 0.8922], ["O", 0.4356, 0.1674, 0.5114], ["Sc", 0.2474, 0.5047, 0.2221], ["O", 0.9015, 0.7911, 0.3331], ["O", 0.2898, 0.5902, 0.05], ["O", 0.715, 0.055, 0.8124], ["Sc", 0.3971, 0.4458, 0.9589], ["O", 0.8705, 0.5678, 0.4366], ["O", 0.2816, 0.9628, 0.5814], ["O", 0.6662, 0.4266, 0.2708], ["Sc", 0.7899, 0.3885, 0.4265], ["Sc", 0.4381, 0.7128, 0.0851], ["Sc", 0.7195, 0.652, 0.5447], ["Hf", 0.1735, 0.6564, 0.9237], ["Sc", 0.9638, 0.8167, 0.6987], ["O", 0.7245, 0.0264, 0.5631], ["Sc", 0.1279, 0.3573, 0.753], ["O", 0.9467, 0.1302, 0.5307], ["O", 0.3605, 0.083, 0.2153], ["Sc", 0.3359, 0.5542, 0.6711], ["O", 0.7393, 0.9753, 0.3012], ["O", 0.2415, 0.4871, 0.8345], ["O", 0.3507, 0.7044, 0.5247], ["Sc", 0.8611, 0.4438, 0.8438], ["Sc", 0.0947, 0.9844, 0.8907], ["O", 0.5008, 0.9599, 0.3918], ["Sc", 0.626, 0.1249, 0.4402], ["Sc", 0.6959, 0.9352, 0.9595], ["Sc", 0.0307, 0.5153, 0.5369], ["O", 0.734, 0.3052, 0.8001], ["Sc", 0.7396, 0.2562, 0.18], ["O", 0.546, 0.8282, 0.1872], ["Sc", 0.878, 0.9405, 0.446], ["Sc", 0.7304, 0.793, 0.2519], ["O", 0.7367, 0.1044, 0.0729], ["Sc", 0.5489, 0.0187, 0.1989], ["O", 0.0525, 0.8011, 0.8739], ["O", 0.2909, 0.8357, 0.0403], ["Sc", 0.1552, 0.8832, 0.1734], ["O", 0.005, 0.0146, 0.3076], ["O", 0.261, 0.8621, 0.3324], ["O", 0.8085, 0.6365, 0.1657], ["O", 0.0585, 0.9945, 0.0662], ["Sc", 0.4482, 0.7798, 0.3596], ["Sc", 0.4043, 0.9355, 0.919], ["O", 0.2169, 0.2143, 0.6657], ["O", 0.1858, 0.1703, 0.4226], ["O", 0.6472, 0.4846, 0.507], ["O", 0.7888, 0.8142, 0.8316], ["O", 0.4883, 0.5103, 0.7885], ["Sc", 0.3936, 0.8267, 0.6575], ["O", 0.3051, 0.7227, 0.7861], ["O", 0.9887, 0.3663, 0.425], ["O", 0.01, 0.5611, 0.9328], ["Sc", 0.3269, 0.0356, 0.3988], ["Sc", 0.8946, 0.7163, 0.9882], ["O", 0.4882, 0.9645, 0.736], ["O", 0.8142, 0.8667, 0.0808], ["O", 0.0589, 0.4803, 0.1912], ["O", 0.7984, 0.2167, 0.3515], ["O", 0.537, 0.3195, 0.0415], ["O", 0.1305, 0.6201, 0.3738], ["O", 0.5456, 0.8038, 0.9326], ["Sc", 0.5166, 0.5027, 0.3782], ["O", 0.4372, 0.4257, 0.5678], ["Sc", 0.1676, 0.7664, 0.4817], ["Hf", 0.0052, 0.1989, 0.3591], ["O", 0.4085, 0.6211, 0.2619], ["Sc", 0.8088, 0.1586, 0.674], ["O", 0.0612, 0.7296, 0.1218], ["Sc", 0.677, 0.9009, 0.695], ["O", 0.4891, 0.2479, 0.7795], ["O", 0.9905, 0.0157, 0.7466], ["O", 0.5231, 0.0404, 0.0035], ["Sc", 0.3016, 0.3098, 0.5026], ["O", 0.7661, 0.5899, 0.935], ["O", 0.2686, 0.0343, 0.8417], ["Sc", 0.6923, 0.5089, 0.094], ["O", 0.2014, 0.4505, 0.5869], ["O", 0.0673, 0.6777, 0.6259], ["O", 0.7294, 0.5391, 0.7104], ["O", 0.0441, 0.8997, 0.5364], ["Sc", 0.6121, 0.1981, 0.9119], ["O", 0.8148, 0.8088, 0.5851], ["O", 0.8188, 0.3803, 0.0488], ["Hf", 0.971, 0.6287, 0.2706], ["O", 0.3627, 0.3842, 0.3276], ["O", 0.616, 0.6933, 0.39], ["Sc", 0.1088, 0.0646, 0.5993], ["O", 0.5746, 0.7423, 0.6647], ["O", 0.5728, 0.1882, 0.2671], ["O", 0.6974, 0.2652, 0.5647], ["Sc", 0.6186, 0.6482, 0.8371], ["O", 0.5328, 0.5698, 0.0153], ["O", 0.9599, 0.2175, 0.1734], ["Sc", 0.3831, 0.1178, 0.6962], ["O", 0.2783, 0.3586, 0.0961]]}, "run_times": ["r²SCAN and HSE06 on the channel's crystal in our DFT code (8 atoms): 26 s on 16 vCPUs (Intel Xeon).", "melt and quench of the insulator on the channel with PET-MAD, 10 runs (224 atoms): 501 to 1,150 s each on 16 vCPUs (AMD EPYC, Intel Xeon).", "r²SCAN relaxation of the stack in our DFT code, 10 runs (224 atoms): 119 to 291 s each on 16 vCPUs (AMD EPYC, Intel Xeon).", "melt, quench and vibrations of the glass with PET-MAD, on its energy's gradient, 6 runs (102 atoms): 3,216 to 3,422 s each on 4 vCPUs (AMD EPYC).", "r²SCAN relaxation of the glass in our DFT code, 6 runs (102 atoms): 99 to 364 s each on 16 vCPUs (AMD EPYC, Intel Xeon).", "levels of the glass in our DFT code, once with HSE06 and twice with dielectric-dependent PBE0, 6 runs (102 atoms): 212 to 529 s each on 16 vCPUs (AMD EPYC, Intel Xeon)."]}